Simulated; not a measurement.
{"formula": "Ag2In2TeS3", "space_group": "C2", "property": "core-level shift in X-ray photoemission", "of": {"line": "Te 3d", "reference": "NiTe₂, in space group 164"}, "method": {"name": "r²SCAN without spin–orbit coupling, with a core electron taken out of one atom in a supercell of 48 atoms, and the valence electrons relaxed (ΔSCF). Our own script subtracts the reference crystal's result", "program": "VASP 6.6.1, with our DFT code and pydefect 0.10.1 for a charged supercell's images", "known_error": "In our tests on 31 lines of mostly covalent crystals with a gap and no oxygen or halogen, it missed the measured shifts by 0.3 eV on average, usually too high, and by about 0.9 in diamond, AlN and ZnS, while in ionic oxides most shifts were about 1 eV too high."}, "notes": ["The hole leaves the supercell charged. The screening part includes a correction of +0.26 eV for its periodic images, with the electrons' permittivity of 7.3 to 7.6 that our DFT code gives in r²SCAN.", "Counted from the valence band's top, as the known error's measurements of such crystals are too, a shift tells as much of that top as of the atom's charge. Counted from the Fermi level, as most spectra are, the line would lie higher by up to that top's real distance from the conduction band. The top is r²SCAN's, whose error differs between kinds of state, so a small shift between two crystals with unlike tops may be the functional's.", "If the valence band's top is mainly of the p states of Te, spin–orbit coupling would raise it, and the shift with it, by tenths of an eV.", "A positive shift is a higher binding energy than the reference's. The initial-state part is from the level's depth in the ground state, and the screening part is positive where the hole is screened less well than in the reference. Satellites, vibrations and surfaces are left out.", "The level's depth is from the crystal's own cell, and the screening part from two runs of the supercell with the same settings, with the hole and without. There the hole's atom is a species of its own, and the others may have softer PAW files.", "The reference was calculated at its measured structure.", "The remaining notes are on the crystal's structure and ground state.", "r²SCAN+rVV10 puts Cu's and Ag's filled d levels too high, so such a compound's gap is typically 0.6 to 1.1 eV too narrow, and can close."], "values": {"binding_energy_from_the_valence_band_top_eV": 572.25, "binding_energy_shift_eV": -0.37, "initial_state_part_eV": -1.34, "screening_part_eV": 0.96, "counted_from": "the valence band's top", "reference_counted_from": "the Fermi level"}, "structure": {"cell": {"a": 13.012, "b": 5.93, "c": 6.091, "beta": 116.75}, "sites": [["Ag", "4c", 0.1423, 0, 0.8636], ["In", "4c", 0.1276, 0.4635, 0.3885], ["Te", "2a", 0, 0.7439, 0], ["S", "2b", 0, 0.2295, 0.5], ["S", "4c", 0.2488, 0.2185, 0.2667]], "relaxed_in": "r²SCAN+rVV10", "starting_structure": "a calculated one, made by putting other elements into a structure from the Materials Project or the Crystallography Open Database and relaxing it with the learned potential PET-OMat"}, "ground_state": {"method": "r²SCAN+rVV10", "program": "our DFT code", "energy_above_hull_meV_per_atom": 43, "magnetic_order": "none"}, "run_times": {"this_property": ["Our DFT code, r²SCAN DFPT permittivity and Born charges with their ground state (8 atoms, 147 k-points, further k-points of its own for the field's response): 2.8 min on 16 vCPUs (Intel Xeon).", "pydefect, image-charge correction: 2 s on 4 vCPUs (AMD EPYC).", "Its runs, timed or not, include those on its reference."]}}